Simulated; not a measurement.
{"formula": "Ba6AgAu5", "space_group": "Immm", "property": "electric field gradients and quadrupole couplings", "method": {"name": "r²SCAN", "program": "dft", "known_error": "These runs use's own PAW data, which differ from the ground state's."}, "notes": ["The gradients are for atoms at rest. Vzz is the tensor's principal value of largest size. A coupling is the size of eQVzz/h, for the isotope's tabulated quadrupole moment Q (Stone, IAEA, INDC(NDS)-0833, 2021). A site's number counts its element's sites in the structure's order.", "Spin–orbit coupling is left out, which can move the gradients at and beside Au. In our tests it moved some heavy elements' by next to nothing, and Bi's in Bi₂Se₃ by over half."], "caution": "Some of these results are doubtful; see the notes after them.", "values": {"sites": {"Ba1": {"Vzz_1e21_V_per_m2": -0.75, "asymmetry": 0.43, "isotope": "137Ba", "quadrupole_coupling_size_MHz": 4.26, "highest_NQR_line_MHz": 2.2}, "Ba2": {"Vzz_1e21_V_per_m2": 0.68, "asymmetry": 0.62, "isotope": "137Ba", "quadrupole_coupling_size_MHz": 3.9, "highest_NQR_line_MHz": 2.07}, "Ag": {"Vzz_1e21_V_per_m2": 0.47, "asymmetry": 0.77}, "Au1": {"Vzz_1e21_V_per_m2": 3.47, "asymmetry": 0.05, "Vzz_axis": "along a", "isotope": "197Au", "quadrupole_coupling_size_MHz": 45.9, "highest_NQR_line_MHz": 22.9}, "Au2": {"Vzz_1e21_V_per_m2": -1.23, "asymmetry": 0.14, "Vzz_axis": "along a", "isotope": "197Au", "quadrupole_coupling_size_MHz": 16.2, "highest_NQR_line_MHz": 8.13}, "Au3": {"Vzz_1e21_V_per_m2": 0.38, "asymmetry": 0.1, "Vzz_axis": "along c", "isotope": "197Au", "quadrupole_coupling_size_MHz": 5.02, "highest_NQR_line_MHz": 2.52}}}, "structure": {"cell": {"a": 5.643, "b": 8.025, "c": 16.986}, "sites": [["Ba", "4g", 0, 0.2559, 0], ["Ba", "8l", 0, 0.2472, 0.3311], ["Ag", "2b", 0, 0.5, 0.5], ["Au", "2c", 0.5, 0.5, 0], ["Au", "4i", 0, 0, 0.1624], ["Au", "4j", 0.5, 0, 0.3327]], "relaxed_in": "r²SCAN", "starting_structure": "a calculated one from the Alexandria database"}, "ground_state": {"method": "r²SCAN", "program": "dft", "energy_above_hull_meV_per_atom": 30, "magnetic_order": "none"}, "notes_on_the_results": {"notes": ["At Au1, a coarser mesh of k-points changes the gradient by 6%.", "At Au2, a coarser mesh of k-points changes the gradient by 6%.", "At Au3, a coarser mesh of k-points changes the gradient by 11%.", "By Löwdin's projections in the DFT code, Au1's d orbitals hold 9.72 electrons, and dxy + dx²−y² − (dxz + dyz)/2 − dz² is 0.00, with z along the axis of Vzz; Au2's d orbitals hold 9.72 electrons, and dxy + dx²−y² − (dxz + dyz)/2 − dz² is 0.00, with z along the axis of Vzz; Au3's d orbitals hold 9.72 electrons, and dxy + dx²−y² − (dxz + dyz)/2 − dz² is 0.00, with z along the axis of Vzz. These counts move charge from anions to cations, so they compare only between sites with like neighbours, and to about 0.03 electron. A positive imbalance makes Vzz more positive, but uneven p orbitals, which aren't counted, often outweigh it.", "The gradient at Au1, Au2 and Au3 is less sure than the known error says. Those of linear gold(I) were 11 to 38% too small, and those of square-planar gold(III) up to 1.9 mm/s off, most of all where the measured one is near zero.", "At Ba1, Ba2 and Ag, a coarser mesh of k-points may change the gradient by up to a quarter, or by 0.04 × 10²¹ V/m² where it is small."]}, "run_times": {"this_property": ["r²SCAN single point with electric field gradients (12 atoms, 480 k-points): 86 s on 4 vCPUs (Intel Xeon).", "r²SCAN single point with electric field gradients on a coarser k-mesh as a check (12 atoms, 243 k-points): 57 s on 4 vCPUs (Intel Xeon).", "r²SCAN single point (12 atoms, 243 k-points): 13 s on 16 vCPUs (AMD EPYC).", "Together these used 13 vCPU-minutes."]}}